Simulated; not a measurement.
{"formula": "BeB2H6", "space_group": "Ibam", "property": "effective masses", "method": {"name": "r²SCAN+rVV10 without spin–orbit coupling or phonons, as the bare bands' conductivity masses, averaged over each edge's carriers at 300 K", "program": "The DFT code and BoltzTraP2 26.3.1", "known_error": "In our tests against HSE06 with spin–orbit coupling, r²SCAN's mean masses were 8% off for the electrons of 12 semiconductors and 13% off for the holes of nine, which were mostly too light."}, "notes": ["A carrier's mass is the harmonic mean over directions.", "The distance to the next band is the least at one k-point, among the states within 0.1 eV of the edge.", "Coordinates of k are in the reciprocal axes of the conventional cell.", "The remaining notes are on the crystal's structure and ground state.", "The gap in r²SCAN+rVV10 is typically 20 to 30% too narrow, by our tests."], "caution": "The crystal's structure or ground state is in some doubt; see the notes after the results.", "values": {"electron_mass_mₑ": 0.81, "electron_masses_by_direction_mₑ": {"along c": 0.45, "along a": 0.69, "along b": 30}, "electron_density_of_states_mass_mₑ": 2.4, "effective_density_of_conduction_states_at_300_K_per_cm3": 9.6e+19, "conduction_bottom_at": "zone-boundary point k = (0.5, 0.5, 0)", "distance_to_the_next_conduction_band_eV": 0.28, "hole_mass_mₑ": 1.6, "hole_masses_by_direction_mₑ": {"along b": 0.66, "along a": 5.2, "along c": 9.2}, "hole_density_of_states_mass_mₑ": 3.1, "effective_density_of_valence_states_at_300_K_per_cm3": 1.4e+20, "valence_top_at": "Γ", "distance_to_the_next_valence_band_eV": 0.31}, "structure": {"cell": {"a": 4.299, "b": 10.47, "c": 6.68}, "sites": [["Be", "4a", 0, 0, 0.25], ["B", "8j", 0.0873, 0.0792, 0], ["H", "8j", 0.096, 0.834, 0], ["H", "16k", 0.2308, 0.4099, 0.3586]], "relaxed_in": "r²SCAN+rVV10", "starting_structure": "a calculated one from the Alexandria database"}, "ground_state": {"method": "r²SCAN+rVV10", "program": "dft", "energy_above_hull_meV_per_atom": 41, "magnetic_order": "none"}, "notes_on_the_results": {"notes": ["The remaining notes are on the crystal's structure and ground state.", "The crystal's relaxation moved far from the starting structure.", "The crystal's relaxation began in space group C2/c with 18 atoms in the primitive cell, and ended within 0.03 Å of the higher symmetry of space group Ibam."]}, "run_times": {"this_property": ["r²SCAN+rVV10 single point with band energies, 5 runs (18 atoms, 72 k-points): from 5 s (bands at 103 k-points) to 8 s (bands at 262 k-points) on 16 vCPUs (AMD EPYC), summing to 32 s.", "BoltzTraP2, band interpolation and Boltzmann transport (18 atoms, 4 bands, 618 irreducible k-points): 10 s on 4 vCPUs (AMD EPYC).", "Together these used 9.2 vCPU-minutes."]}}